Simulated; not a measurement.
{"formula": "LaOS", "space_group": "Cmce", "property": "effective masses", "method": {"name": "r²SCAN without spin–orbit coupling or phonons, as the bare bands' conductivity masses, averaged over each edge's carriers at 300 K", "program": "The DFT code and BoltzTraP2 26.3.1", "known_error": "In our tests against HSE06 with spin–orbit coupling, r²SCAN's mean masses were 8% off for the electrons of 12 semiconductors and 13% off for the holes of nine, which were mostly too light."}, "notes": ["A carrier's mass is the harmonic mean over directions.", "The distance to the next band is the least at one k-point, among the states within 0.1 eV of the edge.", "Values are capped at 50 mₑ. A heavier mass is only rough, and the interpolation's noise can make it far too light.", "Coordinates of k are in the reciprocal axes of the conventional cell.", "The remaining notes are on the crystal's structure and ground state.", "The gap in r²SCAN is typically 20 to 30% too narrow, by our tests."], "structure": {"cell": {"a": 13.269, "b": 5.95, "c": 5.945}, "sites": [["La", "8d", 0.1612, 0, 0], ["O", "8e", 0.25, 0.2442, 0.25], ["S", "8f", 0, 0.1247, 0.625]], "relaxed_in": "r²SCAN", "starting_structure": "a measured one from the Crystallography Open Database"}, "values": {"electron_mass_mₑ": 0.73, "electron_masses_by_direction_mₑ": {"along c": 0.49, "along b": 0.51, "along a": 7.8}, "electron_density_of_states_mass_mₑ": 4.4, "effective_density_of_conduction_states_at_300_K_per_cm3": 2.3e+20, "conduction_bottom_at": "near k = (1, 0.25, 0.26)", "distance_to_the_next_conduction_band_eV": 0.0, "hole_mass_mₑ": 0.87, "hole_masses_by_direction_mₑ": {"along c": 0.58, "along b": 0.58, "along a": "over 50"}, "hole_density_of_states_mass_mₑ": 2.0, "effective_density_of_valence_states_at_300_K_per_cm3": 7.1e+19, "valence_top_at": "zone-boundary point k = (1, 0, 0)", "distance_to_the_next_valence_band_eV": 1.2}, "ground_state": {"method": "r²SCAN", "program": "dft", "energy_above_hull_meV_per_atom": 0, "magnetic_order": "none"}, "notes_on_the_results": {"notes": ["Holes, whose edge lies at the zone-boundary point k = (1, 0, 0): 0.58 mₑ along c, 0.58 along b and 65 along a, with a harmonic mean of 0.87. Their density-of-states mass, with all bands and valleys, is 2.00 mₑ. At the edge's own wavevector, the next band lies 1.35 eV lower. Among the states within 0.1 eV of the edge, that vertical distance falls to about 1.20 eV."]}, "run_times": {"this_property": ["r²SCAN single point with band energies, 2 runs (12 atoms, 36 k-points): 9 s (bands at 2 k-points) and 22 s (bands at 58 k-points) on 4 vCPUs.", "r²SCAN single point with band energies, 5 runs (12 atoms, 36 k-points): from 7 s (bands at 259 k-points) to 14 s (bands at 320 k-points) on 16 vCPUs (AMD EPYC), summing to 51 s.", "BoltzTraP2, band interpolation and Boltzmann transport (12 atoms, 3 bands, 824 irreducible k-points): 23 s on 4 vCPUs (Intel Xeon).", "Together these used 17 vCPU-minutes."]}}